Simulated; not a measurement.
{"formula": "BiGaAl2Se6", "space_group": "C2/c", "property": "infrared spectrum", "method": {"name": "r²SCAN+rVV10, from the harmonic vibrations at Γ and the Born charges, with the response to a field in r²SCAN", "program": "dft", "known_error": "In our tests of r²SCAN on 200 measured infrared and Raman lines of 41 crystals, half of the frequencies were within 1.6% and nine in ten within 7%, soft ones worst, but no intensity was compared with a measurement."}, "notes": ["By symmetry, the optical modes are 14Ag + 16Bg, seen in Raman spectra alone; and 13Au + 14Bu, seen in infrared spectra alone.", "Only a few kinds of bond are examined in naming a mode's motion, so it may also stretch others.", "The lines are at their harmonic, transverse frequencies. Stability away from Γ wasn't calculated. Intensities are areas, averaged over directions and for a mole of the formula as it's written. A relative one has the largest as 100, and is null where symmetry forbids the line. Brackets give the direction of the field that is absorbed. Only the main shares of the kinetic energy are given.", "The values leave out spin–orbit coupling.", "The remaining notes are on the crystal's structure and ground state.", "Without spin–orbit coupling, the gap in r²SCAN+rVV10 of a compound of Pb, Bi or Po can be far wider than the real one, as it is in PbTe and Bi₂Te₃.", "With spin–orbit coupling a gap in r²SCAN+rVV10 is usually too narrow, so it needn't be nearer the real one than the gap without."], "structure": {"cell": {"a": 13.541, "b": 12.949, "c": 6.958, "beta": 112.06}, "sites": [["Bi", "4e", 0, 0.09, 0.25], ["Ga", "4e", 0, 0.8203, 0.25], ["Al", "8f", 0.0723, 0.413, 0.1248], ["Se", "8f", 0.1221, 0.4277, 0.5018], ["Se", "8f", 0.1274, 0.2503, 0.0683], ["Se", "8f", 0.129, 0.0663, 0.6891]], "relaxed_in": "r²SCAN+rVV10", "starting_structure": "a calculated one from the Alexandria database"}, "values": {"infrared_active_lines": 27, "strongest_line_cm-1": 411, "its_intensity_km_per_mol": 949, "total_intensity_km_per_mol": 2914, "highest_polar_longitudinal_frequency_cm-1": 444, "lines": [{"frequency_cm-1": 29, "symmetry": "Bg", "relative_intensity": null, "raman_active": true, "kinetic_energy": "Se 51%, Bi 48%"}, {"frequency_cm-1": 34, "symmetry": "Bu (⊥ b)", "relative_intensity": 0, "raman_active": false, "kinetic_energy": "Se 60%, Bi 29%"}, {"frequency_cm-1": 43, "symmetry": "Bg", "relative_intensity": null, "raman_active": true, "kinetic_energy": "Se 68%, Ga 23%"}, {"frequency_cm-1": 49, "symmetry": "Bu (⊥ b)", "relative_intensity": 2, "raman_active": false, "kinetic_energy": "Se 57%, Bi 29%"}, {"frequency_cm-1": 56, "symmetry": "Ag", "relative_intensity": null, "raman_active": true, "kinetic_energy": "Bi 57%, Se 31%"}, {"frequency_cm-1": 58, "symmetry": "Bu (⊥ b)", "relative_intensity": 4, "raman_active": false, "kinetic_energy": "Se 69%"}, {"frequency_cm-1": 58, "symmetry": "Au (∥ b)", "relative_intensity": 0, "raman_active": false, "kinetic_energy": "Se 65%, Bi 28%"}, {"frequency_cm-1": 61, "symmetry": "Bg", "relative_intensity": null, "raman_active": true, "kinetic_energy": "Bi 46%, Se 38%"}, {"frequency_cm-1": 71, "symmetry": "Ag", "relative_intensity": null, "raman_active": true, "kinetic_energy": "Se 87%"}, {"frequency_cm-1": 73, "symmetry": "Bu (⊥ b)", "relative_intensity": 9, "raman_active": false, "kinetic_energy": "Se 55%, Bi 23%, Ga 19%"}, {"frequency_cm-1": 73, "symmetry": "Bg", "relative_intensity": null, "raman_active": true, "kinetic_energy": "Se 62%, Bi 17%"}, {"frequency_cm-1": 82, "symmetry": "Au (∥ b)", "relative_intensity": 7, "raman_active": false, "kinetic_energy": "Se 91%"}, {"frequency_cm-1": 84, "symmetry": "Ag", "relative_intensity": null, "raman_active": true, "kinetic_energy": "Se 84%"}, {"frequency_cm-1": 92, "symmetry": "Bg", "relative_intensity": null, "raman_active": true, "kinetic_energy": "Se 58%, Bi 33%"}, {"frequency_cm-1": 93, "symmetry": "Au (∥ b)", "relative_intensity": 0, "raman_active": false, "kinetic_energy": "Se 75%, Al 20%"}, {"frequency_cm-1": 94, "symmetry": "Bu (⊥ b)", "relative_intensity": 8, "raman_active": false, "kinetic_energy": "Se 74%"}, {"frequency_cm-1": 105, "symmetry": "Bg", "relative_intensity": null, "raman_active": true, "kinetic_energy": "Se 56%, Bi 22%, Ga 18%"}, {"frequency_cm-1": 106, "symmetry": "Bu (⊥ b)", "relative_intensity": 0, "raman_active": false, "kinetic_energy": "Se 67%, Ga 25%"}, {"frequency_cm-1": 107, "symmetry": "Ag", "relative_intensity": null, "raman_active": true, "kinetic_energy": "Se 58%, Bi 23%, Ga 15%"}, {"frequency_cm-1": 114, "symmetry": "Bg", "relative_intensity": null, "raman_active": true, "kinetic_energy": "Se 83%"}, {"frequency_cm-1": 115, "symmetry": "Au (∥ b)", "relative_intensity": 0, "raman_active": false, "kinetic_energy": "Se 51%, Ga 30%, Bi 17%"}, {"frequency_cm-1": 116, "symmetry": "Bg", "relative_intensity": null, "raman_active": true, "kinetic_energy": "Se 81%"}, {"frequency_cm-1": 118, "symmetry": "Bu (⊥ b)", "relative_intensity": 31, "raman_active": false, "kinetic_energy": "Se 84%"}, {"frequency_cm-1": 125, "symmetry": "Bg", "relative_intensity": null, "raman_active": true, "kinetic_energy": "Se 85%"}, {"frequency_cm-1": 129, "symmetry": "Ag", "relative_intensity": null, "raman_active": true, "kinetic_energy": "Se 87%"}, {"frequency_cm-1": 141, "symmetry": "Au (∥ b)", "relative_intensity": 2, "raman_active": false, "kinetic_energy": "Se 97%"}, {"frequency_cm-1": 144, "symmetry": "Ag", "relative_intensity": null, "raman_active": true, "kinetic_energy": "Se 82%, Al 17%"}, {"frequency_cm-1": 147, "symmetry": "Bu (⊥ b)", "relative_intensity": 2, "raman_active": false, "kinetic_energy": "Se 79%, Bi 18%"}, {"frequency_cm-1": 148, "symmetry": "Ag", "relative_intensity": null, "raman_active": true, "kinetic_energy": "Se 97%"}, {"frequency_cm-1": 151, "symmetry": "Au (∥ b)", "relative_intensity": 3, "raman_active": false, "kinetic_energy": "Se 93%"}, {"frequency_cm-1": 156, "symmetry": "Bg", "relative_intensity": null, "raman_active": true, "kinetic_energy": "Se 90%"}, {"frequency_cm-1": 162, "symmetry": "Bu (⊥ b)", "relative_intensity": 5, "raman_active": false, "kinetic_energy": "Se 85%"}, {"frequency_cm-1": 162, "symmetry": "Ag", "relative_intensity": null, "raman_active": true, "kinetic_energy": "Se 89%"}, {"frequency_cm-1": 168, "symmetry": "Au (∥ b)", "relative_intensity": 17, "raman_active": false, "kinetic_energy": "Se 81%, Bi 15%"}, {"frequency_cm-1": 179, "symmetry": "Au (∥ b)", "relative_intensity": 0, "raman_active": false, "kinetic_energy": "Se 95%"}, {"frequency_cm-1": 183, "symmetry": "Ag", "relative_intensity": null, "raman_active": true, "kinetic_energy": "Se 96%"}, {"frequency_cm-1": 195, "symmetry": "Ag", "relative_intensity": null, "raman_active": true, "kinetic_energy": "Se 94%"}, {"frequency_cm-1": 201, "symmetry": "Bg", "relative_intensity": null, "raman_active": true, "kinetic_energy": "Se 94%"}, {"frequency_cm-1": 204, "symmetry": "Au (∥ b)", "relative_intensity": 2, "raman_active": false, "kinetic_energy": "Se 91%"}, {"frequency_cm-1": 222, "symmetry": "Au (∥ b)", "relative_intensity": 12, "raman_active": false, "kinetic_energy": "Se 52%, Ga 46%", "motion": "stretches Ga–Se"}, {"frequency_cm-1": 226, "symmetry": "Ag", "relative_intensity": null, "raman_active": true, "kinetic_energy": "Ga 50%, Se 47%", "motion": "stretches Ga–Se"}, {"frequency_cm-1": 227, "symmetry": "Bg", "relative_intensity": null, "raman_active": true, "kinetic_energy": "Ga 52%, Se 44%", "motion": "stretches Ga–Se"}, {"frequency_cm-1": 230, "symmetry": "Bu (⊥ b)", "relative_intensity": 9, "raman_active": false, "kinetic_energy": "Ga 49%, Se 46%", "motion": "stretches Ga–Se"}, {"frequency_cm-1": 258, "symmetry": "Au (∥ b)", "relative_intensity": 0, "raman_active": false, "kinetic_energy": "Al 78%, Se 21%", "motion": "stretches Al–Se"}, {"frequency_cm-1": 261, "symmetry": "Ag", "relative_intensity": null, "raman_active": true, "kinetic_energy": "Al 83%, Se 16%", "motion": "stretches Al–Se"}, {"frequency_cm-1": 265, "symmetry": "Bg", "relative_intensity": null, "raman_active": true, "kinetic_energy": "Al 64%, Se 19%, Ga 16%", "motion": "stretches Al–Se"}, {"frequency_cm-1": 266, "symmetry": "Bu (⊥ b)", "relative_intensity": 10, "raman_active": false, "kinetic_energy": "Ga 61%, Se 37%", "motion": "stretches Ga–Se"}, {"frequency_cm-1": 269, "symmetry": "Bg", "relative_intensity": null, "raman_active": true, "kinetic_energy": "Ga 44%, Se 40%, Al 16%", "motion": "stretches Ga–Se"}, {"frequency_cm-1": 294, "symmetry": "Bu (⊥ b)", "relative_intensity": 55, "raman_active": false, "kinetic_energy": "Al 72%, Se 27%", "motion": "stretches Al–Se"}, {"frequency_cm-1": 310, "symmetry": "Ag", "relative_intensity": null, "raman_active": true, "kinetic_energy": "Al 81%, Se 19%", "motion": "stretches Al–Se"}, {"frequency_cm-1": 337, "symmetry": "Bg", "relative_intensity": null, "raman_active": true, "kinetic_energy": "Al 81%, Se 18%", "motion": "stretches Al–Se"}, {"frequency_cm-1": 357, "symmetry": "Bu (⊥ b)", "relative_intensity": 26, "raman_active": false, "kinetic_energy": "Al 75%, Se 24%", "motion": "stretches Al–Se"}, {"frequency_cm-1": 387, "symmetry": "Au (∥ b)", "relative_intensity": 0, "raman_active": false, "kinetic_energy": "Al 88%", "motion": "stretches Al–Se"}, {"frequency_cm-1": 400, "symmetry": "Bu (⊥ b)", "relative_intensity": 0, "raman_active": false, "kinetic_energy": "Al 82%, Se 18%", "motion": "stretches Al–Se"}, {"frequency_cm-1": 411, "symmetry": "Au (∥ b)", "relative_intensity": 100, "raman_active": false, "kinetic_energy": "Al 83%, Se 17%", "motion": "stretches Al–Se"}, {"frequency_cm-1": 438, "symmetry": "Bg", "relative_intensity": null, "raman_active": true, "kinetic_energy": "Al 86%", "motion": "stretches Al–Se"}, {"frequency_cm-1": 445, "symmetry": "Ag", "relative_intensity": null, "raman_active": true, "kinetic_energy": "Al 86%", "motion": "stretches Al–Se"}]}, "ground_state": {"method": "r²SCAN+rVV10", "program": "dft", "energy_above_hull_meV_per_atom": 60, "magnetic_order": "none"}, "notes_on_the_results": {"notes": ["The Born charges, as means over directions and each element's atoms, are 4.03 for Bi, 2.16 for Ga, 2.47 for Al and −1.86 for Se. A line's dipole needn't follow from the mean Born charges, since their principal values run from 1.70 to 6.47 for Bi, from 1.00 to 2.94 for Ga, from 1.69 to 3.34 for Al and from −3.33 to −0.68 for Se."]}, "run_times": {"this_property": ["r²SCAN+rVV10 finite-difference Γ-point phonons with their ground state (20 atoms, 32 k-points): 8.6 min on 16 vCPUs (Intel Xeon).", "r²SCAN DFPT permittivity and Born charges with their ground state (20 atoms, 32 k-points, further k-points of its own for the field's response): 49 s on 16 vCPUs (Intel Xeon).", "Together these used 2.5 vCPU-hours."]}}